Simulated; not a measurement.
{"formula": "WMo3Se2S6", "space_group": "P-6m2", "property": "Bader charges", "method": {"name": "r²SCAN+rVV10, with Bader's analysis of the density", "program": "our DFT code", "known_error": "In our tests on over 100 crystals, our DFT code's and VASP's mean charges of an element differed by 0.01 e in the median, and by about 0.3 e at most, in perchlorates, where our DFT code's match a calculation with all the electrons."}, "notes": ["Sites are numbered by element in the order of the structure's list, and are given only where an element's atoms differ by 0.05 e or more.", "A Bader charge is not an oxidation state: in a salt it's usually smaller, and in an alloy it also counts how the atoms share the space.", "Our own script averages the atoms' charges, and gives any maximum of the density on a bond between two like atoms of a non-metal or metalloid to those atoms.", "The values leave out spin–orbit coupling."], "caution": "The crystal's structure or ground state is in some doubt; see the notes after the results.", "structure": {"cell": {"a": 3.203, "c": 25.239}, "sites": [["W", "1a", 0, 0, 0], ["Mo", "1b", 0, 0, 0.5], ["Mo", "2h", "1/3", "2/3", 0.2459], ["Se", "2h", "1/3", "2/3", 0.4329], ["S", "2g", 0, 0, 0.1846], ["S", "2g", 0, 0, 0.3072], ["S", "2h", "1/3", "2/3", 0.0615]], "relaxed_in": "r²SCAN+rVV10", "starting_structure": "a calculated one from the Alexandria database"}, "values": {"mean_charges_e": {"W": 1.47, "Mo": 1.22, "Se": -0.5, "S": -0.69}, "charges_of_unlike_sites_e": {"Mo1": 1.02, "Mo2": 1.32, "S1": -0.66, "S2": -0.67, "S3": -0.73}, "mean_basin_volumes_Å3": {"W": 12.9, "Mo": 12.8, "Se": 22.9, "S": 21.2}}, "ground_state": {"method": "r²SCAN+rVV10", "program": "our DFT code", "energy_above_hull_meV_per_atom": 10, "magnetic_order": "none"}, "notes_on_the_results": {"notes": ["The remaining notes are on the crystal's structure and ground state.", "The crystal's relaxation began in space group P3m1 with 12 atoms in the primitive cell, and ended within 0.03 Å of the higher symmetry of space group P-6m2.", "At its size, the gap in r²SCAN+rVV10 is typically 20 to 40% too narrow, by our tests, and can be under half the real one."]}, "run_times": {"this_property": ["Our DFT code, r²SCAN+rVV10 single point with Bader charges (12 atoms, 225 k-points): 57 s on 4 vCPUs (AMD EPYC)."]}}